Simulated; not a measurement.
{"formula": "NaTaS6", "space_group": "Cc", "property": "electric field gradients and quadrupole couplings", "method": {"name": "r²SCAN", "program": "dft", "known_error": "In our tests on 74 crystals, 83 quadrupole couplings of various elements lay typically 10% from the measured ones, and within 25% four times in five, though small ones can be far off."}, "notes": ["The gradients are for atoms at rest. Vzz is the tensor's principal value of largest size. A coupling is the size of eQVzz/h, for the isotope's tabulated quadrupole moment Q (Stone, IAEA, INDC(NDS)-0833, 2021). A site's number counts its element's sites in the structure's order.", "Spin–orbit coupling is left out, which can move the gradients at and beside Ta. In our tests it moved some heavy elements' by next to nothing, and Bi's in Bi₂Se₃ by over half.", "The remaining notes are on the crystal's structure and ground state.", "The gap in r²SCAN is typically 20 to 30% too narrow, by our tests."], "structure": {"cell": {"a": 7.593, "b": 12.772, "c": 7.19, "beta": 97.61}, "sites": [["Na", "4a", 0, 0.1679, 0], ["Ta", "4a", 0.0108, 0.4858, 0.2502], ["S", "4a", 0.1074, 0.3625, 0.5162], ["S", "4a", 0.1588, 0.39, 0.0064], ["S", "4a", 0.2612, 0.0253, 0.4677], ["S", "4a", 0.314, 0.14, 0.28], ["S", "4a", 0.3348, 0.4707, 0.1974], ["S", "4a", 0.404, 0.1945, 0.8235]], "relaxed_in": "r²SCAN", "starting_structure": "a guess, made by putting other elements into another crystal's structure, and relaxing or resizing it with learned potentials"}, "values": {"sites": {"Na": {"Vzz_1e21_V_per_m2": -0.5, "asymmetry": 0.73, "Vzz_axis": "at 28° to its shortest bond (to S)", "isotope": "23Na", "quadrupole_coupling_size_MHz": 1.25, "highest_NQR_line_MHz": 0.677}, "Ta": {"Vzz_1e21_V_per_m2": 9.92, "asymmetry": 0.57, "isotope": "181Ta", "quadrupole_coupling_size_MHz": 760, "highest_NQR_line_MHz": 157}, "S1": {"Vzz_1e21_V_per_m2": 20.0, "asymmetry": 0.31, "isotope": "33S", "quadrupole_coupling_size_MHz": 33.5, "highest_NQR_line_MHz": 17.0}, "S2": {"Vzz_1e21_V_per_m2": 20.2, "asymmetry": 0.17, "isotope": "33S", "quadrupole_coupling_size_MHz": 33.8, "highest_NQR_line_MHz": 17.0}, "S3": {"Vzz_1e21_V_per_m2": 21.2, "asymmetry": 0.17, "isotope": "33S", "quadrupole_coupling_size_MHz": 35.6, "highest_NQR_line_MHz": 17.9}, "S4": {"Vzz_1e21_V_per_m2": 21.1, "asymmetry": 0.66, "isotope": "33S", "quadrupole_coupling_size_MHz": 35.3, "highest_NQR_line_MHz": 18.9}, "S5": {"Vzz_1e21_V_per_m2": 22.2, "asymmetry": 0.73, "isotope": "33S", "quadrupole_coupling_size_MHz": 37.3, "highest_NQR_line_MHz": 20.2}, "S6": {"Vzz_1e21_V_per_m2": 23.3, "asymmetry": 0.75, "isotope": "33S", "quadrupole_coupling_size_MHz": 39.0, "highest_NQR_line_MHz": 21.3}}}, "ground_state": {"method": "r²SCAN", "program": "dft", "energy_above_hull_meV_per_atom": 10, "magnetic_order": "none"}, "run_times": {"this_property": ["r²SCAN single point with electric field gradients (16 atoms, 120 k-points): 9 s on 16 vCPUs (Intel Xeon)."]}}